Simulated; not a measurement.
{"formula": "Ac2SnS5", "space_group": "Pbam", "property": "Mössbauer parameters", "of": {"nucleus": "119Sn"}, "method": {"name": "r²SCAN", "program": "dft", "known_error": "In our tests its isomer shifts missed 27 measured ones by 0.12 mm/s on average, and its splittings were typically a quarter off, and too large for tin(II)."}, "notes": ["The parameters are for atoms at rest. Velocities are for the γ ray of 23.87 keV. The splitting has the sign of eQVzz, for the excited level's tabulated quadrupole moment Q of −132 mb (Stone, IAEA, INDC(NDS)-0833, 2021).", "The isomer shift is against CaSnO₃ or SnO₂, from the density at the nucleus by a straight line that is fitted to the measured shifts of 27 sites. How well it ranks similar crystals hasn't been tested.", "Spin–orbit coupling is left out, which can move the gradients at and beside Sn. In our tests it moved some heavy elements' by next to nothing, and Bi's in Bi₂Se₃ by over half."], "caution": "The crystal's structure or ground state is in some doubt; see the notes after the results.", "values": {"sites": {"Sn": {"isomer_shift_mm_per_s": 1.32, "quadrupole_splitting_mm_per_s": -0.45, "Vzz_1e21_V_per_m2": 4.99, "asymmetry": 0.8, "Vzz_axis": "at 89° to its shortest bond (to S)"}}}, "structure": {"cell": {"a": 8.215, "b": 11.582, "c": 4.122}, "sites": [["Ac", "4g", 0.0831, 0.3307, 0], ["Sn", "2b", 0, 0, 0.5], ["S", "2d", 0, 0.5, 0.5], ["S", "4g", 0.1849, 0.0644, 0], ["S", "4h", 0.1343, 0.8005, 0.5]], "relaxed_in": "r²SCAN", "starting_structure": "a calculated one from the Alexandria database"}, "ground_state": {"method": "r²SCAN", "program": "dft", "energy_above_hull_meV_per_atom": 0, "magnetic_order": "none"}, "notes_on_the_results": {"notes": ["By Löwdin's projections, Sn's valence shell holds 1.21 s and 1.91 p electrons, of which the p orbital along the axis of Vzz holds 0.62 electrons, and the two across it 0.65 each on average. These counts move charge from anions to cations, so they compare only between sites with like neighbours, and to about 0.03 electron. In our tests an imbalance of under 0.2 electron followed the gradient poorly. In a few test crystals an s electron was worth about +3.6 mm/s of shift, and a p electron −0.4.", "The remaining notes are on the crystal's structure and ground state.", "In r²SCAN, a gap as narrow as this crystal's is often half the real one, or less."]}, "run_times": {"this_property": ["r²SCAN single point with electric field gradients (16 atoms, 120 k-points): 41 s on 4 vCPUs (Intel Xeon).", "r²SCAN single point (16 atoms, 120 k-points): 73 s on 4 vCPUs (Intel Xeon).", "Together these used 7.6 vCPU-minutes."]}}